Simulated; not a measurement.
{"formula": "NaSr2InCl6", "space_group": "R3", "property": "refractive index and optical absorption", "method": {"name": "r²SCAN+rVV10 by independent particles, moved to HSE06's gap, without excitons, local fields, phonons or spin–orbit coupling", "program": "dft", "known_error": "In our tests on 54 crystals with direct gaps over 1.2 eV, it missed the refractive index measured below the gap by 3% on average, while Abbe numbers were about a quarter too high, and absorption near the edge was often only half the measured."}, "notes": ["The onsets rest on HSE06's gap, which is too narrow in such halides, and leave out excitons, which lower a real edge and so take back part of that error. In our tests on five, that gap lay from 1.5 eV under the measured edge of absorption to 0.3 above it.", "Coordinates of k are in the reciprocal axes of the conventional cell.", "The remaining notes are on the crystal's structure and ground state.", "The gap of a halide in r²SCAN+rVV10 is typically 25 to 35% too narrow, by our tests."], "structure": {"cell": {"a": 7.439, "c": 19.196}, "sites": [["Na", "3a", 0, 0, 0], ["Sr", "3a", 0, 0, 0.2051], ["Sr", "3a", 0, 0, 0.6949], ["In", "3a", 0, 0, 0.4821], ["Cl", "9b", 0.0197, 0.3568, 0.2703], ["Cl", "9b", 0.0735, 0.7102, 0.7683]], "relaxed_in": "r²SCAN+rVV10", "starting_structure": "a calculated one from the Alexandria database"}, "values": {"refractive_index_at_long_wavelengths": 1.73, "electronic_permittivity": 2.99, "refractive_index_at_589_nm": 1.77, "refractive_index_at_589_nm_by_polarisation": {"across c": 1.77, "along c": 1.76}, "birefringence_at_long_wavelengths": 0.015, "birefringence_at_589_nm": 0.013, "abbe_number": 25, "onset_of_direct_absorption_at_1_per_μm_eV": 4.41, "onset_above_band_gap_eV": 0.01, "onset_of_direct_absorption_at_10_per_μm_eV": 4.71, "direct_absorption_at_589_nm_per_μm": 0, "efficiency_of_an_ideal_solar_cell_0.5_μm_thick_by_direct_absorption_percent": 0.0}, "ground_state": {"method": "r²SCAN+rVV10", "program": "dft", "energy_above_hull_meV_per_atom": 82, "magnetic_order": "none"}, "notes_on_the_results": {"notes": ["Every transition is moved up by 0.62 eV, which makes the least direct gap 4.41 eV, as in HSE06. That is also its band gap, to within 0.02 eV.", "The transition across r²SCAN+rVV10's least direct gap, at the zone-boundary point k = (0, 0, 1.5), is allowed: its Kane energy 2|p|²/m is 1.34 eV, as a mean over polarisations (0.00 across c and 4.0 along c).", "Some polarisation reaches 1 per μm at 4.41 eV, and at 4.72 eV all of them do, a spread of 0.31 eV. By axis, it is first reached at 4.72 eV across c and 4.41 eV along c.", "Up to 11 eV, the mean ε₂, smoothed by 0.1 eV, has 6 peaks, of which the lowest in energy and the most prominent are 2.0 at 4.9 eV, 2.4 at 5.6 eV, 2.9 at 7.1 eV and 3.9 at 8.6 eV."]}, "run_times": {"this_property": ["HSE06 single point with band energies (10 atoms, 16 k-points, bands at 3 k-points): 8 s on 16 vCPUs (AMD EPYC).", "r²SCAN+rVV10 single point with independent-particle optics (10 atoms, 4×4×4 k-mesh, 106 bands, k·p interpolation between the k-points): 54 s on 4 vCPUs (Intel Xeon).", "r²SCAN+rVV10 single point with independent-particle optics (10 atoms, 4×4×4 k-mesh, 1 k-point for the optics, 37 empty bands): 48 s on 4 vCPUs (Intel Xeon).", "Together these used 8.9 vCPU-minutes."]}}